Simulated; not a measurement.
{"formula": "Tl2HgF8", "space_group": "C2/m", "property": "band gap", "method": {"name": "HSE06, without phonons or spin–orbit coupling, but for the values that name the coupling", "program": "dft", "known_error": "In our tests on 150 semiconductors to which it gave 1 to 4 eV, HSE06 missed the measured gap by 0.3 eV on average, and was up to about 1 eV too narrow in ionic ones."}, "notes": ["HSE06's band edges were sought on its k-mesh, at points where the ground state's bands lie at or near their edges, and where its own levels pointed to a narrower gap. So a place that symmetry doesn't fix is usually taken from those bands, and is only rough.", "The change that spin–orbit coupling makes to the gap is from HSE06 made self-consistent with it.", "In our tests on 16 gaps under 4 eV, HSE06 with the coupling was 0.2 eV narrower than measured on average, and it can be 1 eV narrower in an ionic crystal.", "Coordinates of k are in the reciprocal axes of the conventional cell."], "values": {"band_gap_eV": 2.67, "gap_type": "indirect", "valence_top_at": "near k = (0.13, 0, 0.24)", "conduction_bottom_at": "Γ", "least_direct_gap_eV": 2.72, "least_direct_gap_at": "Γ", "band_gap_with_spin_orbit_eV": 2.57, "least_direct_gap_with_spin_orbit_eV": 2.62}, "structure": {"cell": {"a": 9.337, "b": 6.928, "c": 5.386, "beta": 100.32}, "sites": [["Tl", "4i", 0.3197, 0, 0.5537], ["Hg", "2a", 0, 0, 0], ["F", "4i", 0.1951, 0, 0.8506], ["F", "4i", 0.4453, 0, 0.2538], ["F", "8j", 0.1417, 0.1907, 0.3325]], "relaxed_in": "r²SCAN", "starting_structure": "a calculated one from the Alexandria database"}, "ground_state": {"method": "r²SCAN", "program": "dft", "energy_above_hull_meV_per_atom": 35, "band_gap_eV": 1.49, "band_gap_with_spin_orbit_eV": 1.38, "magnetic_order": "none"}, "run_times": {"this_property": ["HSE06 single point with band energies, 2 runs (11 atoms): 9 s (3×3×3 k-mesh, bands at 1 k-point) and 19 s (80 k-points, bands at 3 k-points) on 16 vCPUs (Intel Xeon).", "HSE06+SOC single point with band energies (11 atoms, 3×3×3 k-mesh, bands at 1 k-point): 62 s on 16 vCPUs (Intel Xeon).", "Together these used 24 vCPU-minutes."]}}